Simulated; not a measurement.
{"formula": "Y2Ag2GeSi", "space_group": "P-6m2", "property": "optical response and colour of a metal", "method": {"name": "r²SCAN", "program": "dft", "known_error": "In our tests on 21 metals, its reflectance near 633 nm missed the measured one by 4 percentage points in the median, but by 19 to 28 in copper, TiN and AuAl₂, and in an earlier test by 38 in VN."}, "notes": ["The spectrum is that of independent particles, without local fields or spin–orbit coupling. The free electrons' damping isn't calculated, but taken as 0.1 eV. The transitions between bands are smeared by 0.1 eV, and their lifetimes, which would smooth peaks and dips, are left out.", "A reflectance is a flat surface's at normal incidence, and the colour is that of its mirror reflection in daylight. They and ε are means over polarisations. The film is free-standing and has that mean ε, and the sunlight is AM1.5G. The sphere is far smaller than the wavelength, and a value for a range is a mean over photon energy. The dip is the lowest clear local minimum from 390 to 750 nm, and its place is only rough.", "r²SCAN puts the filled d bands of Ag too high, so any transitions from them begin too low, in a true metal by some tenths of an eV.", "The lowest plasmon is taken as the first energy at which ε₁ rises through zero with an ε₂ under 2, or under 5 if that zero is sharp. The strongest peak of energy loss can lie far higher. Over 8 eV ε₁ often grazes zero, so the plasmon can be many eV wide, and another zero could have counted. Its energy hasn't been tested against measurement."], "structure": {"cell": {"a": 4.396, "c": 7.533}, "sites": [["Y", "2g", 0, 0, 0.2487], ["Ag", "1c", "1/3", "2/3", 0], ["Ag", "1f", "2/3", "1/3", 0.5], ["Ge", "1d", "1/3", "2/3", 0.5], ["Si", "1e", "2/3", "1/3", 0]], "relaxed_in": "r²SCAN", "starting_structure": "a calculated one from the Open Quantum Materials Database"}, "values": {"unscreened_plasma_energy_of_free_electrons_eV": 2.63, "least_unscreened_plasma_energy_over_polarisations_eV": 1.55, "polarisation_of_plasmon_and_onset": "across c", "lowest_plasmon_eV": 13.48, "interband_onset_eV": null, "reflectance_percent": {"450 nm": 41, "550 nm": 53, "633 nm": 60, "650 nm": 58}, "permittivity_at_633_nm": {"ε1": -2.5, "ε2": 24}, "dip_in_reflectance": {"wavelength_nm": 700, "reflectance_percent": 55}, "interband_ε2": {"0.5 eV": 8.2, "0.75 eV": 8.0, "1 eV": 34, "1.25 eV": 40, "1.5 eV": 24, "2 eV": 22, "3 eV": 8.7, "5 eV": 9.5}, "plasmonic_quality_−ε1/ε2_at_633_nm": 0.1, "colour_CIELAB": {"L*": 78, "a*": 2, "b*": 14, "C*": 14}, "sunlight_absorbed_by_an_opaque_piece_percent": 47, "daylight_through_a_10_nm_film_percent": 29, "width_of_hyperbolic_range_eV": 0.16, "absorption_of_a_small_sphere_in_water_um2_per_um3": {"400 to 700 nm": 20, "700 to 1350 nm": 3.9}, "mean_interband_ε2_from_800_to_2500_nm": 25}, "ground_state": {"method": "r²SCAN", "program": "dft", "energy_above_hull_meV_per_atom": 67, "magnetic_order": "none"}, "notes_on_the_results": {"notes": ["The free electrons' plasma energy is 2.63 eV (3.0 across c and 1.6 along c). The plasmon is given for light polarised across c, where the crystal conducts best. That polarisation's ε₁ first rises through zero at 0.61 eV, but with an ε₂ of 10 that is too damped to count as a plasmon. The lowest zero that is sharp, or has little loss, is the plasmon at 13.48 eV. By axis, the lowest plasmons are: none under 8 eV (a zero at 0.61 eV is too damped) across c and 7.25 eV (a zero at 0.22 eV is too damped) along c.", "Up to 8 eV, the mean ε₂ of the transitions between bands has local peaks of 49 at 1.2 eV and 11 at 4.7 eV. For light polarised across c, the ε₂ of the transitions between bands is already over 1 at 0.3 eV, the lowest energy that is looked at, so no onset is given. A clear window, in which it stays under 1 just above the plasmon, is looked for only where the plasmon lies under 5 eV.", "At 633 nm, by axis, ε is 0.90 + 28i across c and −9.2 + 18i along c. Depending on the polarisation, it reflects 58% across c and 64% along c, a contrast of 6 points.", "The absorption of a small sphere of it in water has no strong, clear peak between 0.5 and 5 eV, but rises to 59 μm² per μm³ by 5 eV. The sphere's plasmon needs ε₁ near −3.5 and a small ε₂.", "From 0.32 eV to 0.48 eV the crystal is hyperbolic: ε₁ is negative for one polarisation and positive for another, and in both larger in size than ε₂. The loss matters least at 0.37 eV, where ε is −44 + 30i across c and 23 + 15i along c. Its lower end is set by the positive ε₁, and just beyond it ε is 17 + 19i along c. Its upper end is set by the negative ε₁, and just beyond it ε is −15 + 15i across c."]}, "run_times": {"this_property": ["r²SCAN single point with independent-particle optics (6 atoms, 600 k-points, 87 bands, k·p interpolation between the k-points): 90 s on 4 vCPUs (Intel Xeon)."]}}